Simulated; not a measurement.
{"formula": "ScV3B8", "space_group": "P6/mmm", "property": "electric field gradients and quadrupole couplings", "method": {"name": "r²SCAN", "program": "dft", "known_error": "In our tests on 74 crystals, 83 quadrupole couplings of various elements lay typically 10% from the measured ones, and within 25% four times in five, though small ones can be far off."}, "notes": ["The gradients are for atoms at rest. Vzz is the tensor's principal value of largest size. A coupling is the size of eQVzz/h, for the isotope's tabulated quadrupole moment Q (Stone, IAEA, INDC(NDS)-0833, 2021). A site's number counts its element's sites in the structure's order."], "caution": "Some of these results are doubtful; see the notes after them.", "structure": {"cell": {"a": 3.011, "c": 12.604}, "sites": [["Sc", "1a", 0, 0, 0], ["V", "1b", 0, 0, 0.5], ["V", "2e", 0, 0, 0.2643], ["B", "4h", "1/3", "2/3", 0.1414], ["B", "4h", "1/3", "2/3", 0.3809]], "relaxed_in": "r²SCAN", "starting_structure": "a calculated one, made by putting other elements into a structure from the Materials Project or the Crystallography Open Database and relaxing it with the learned potential PET-OMat"}, "values": {"sites": {"Sc": {"Vzz_1e21_V_per_m2": 1.86, "asymmetry": 0.0, "isotope": "45Sc", "quadrupole_coupling_size_MHz": 9.88, "highest_NQR_line_MHz": 2.12}, "V1": {"Vzz_1e21_V_per_m2": 1.05, "asymmetry": 0.0, "isotope": "51V", "quadrupole_coupling_size_MHz": 1.32, "highest_NQR_line_MHz": 0.284}, "V2": {"Vzz_1e21_V_per_m2": 0.5, "asymmetry": 0.0, "isotope": "51V", "quadrupole_coupling_size_MHz": 0.632, "highest_NQR_line_MHz": 0.135}, "B1": {"Vzz_1e21_V_per_m2": 0.41, "asymmetry": 0.0, "Vzz_axis": "along c", "isotope": "11B", "quadrupole_coupling_size_MHz": 0.403, "highest_NQR_line_MHz": 0.202}, "B2": {"Vzz_1e21_V_per_m2": 0.22, "asymmetry": 0.0, "Vzz_axis": "along c", "isotope": "11B", "quadrupole_coupling_size_MHz": 0.218, "highest_NQR_line_MHz": 0.109}}}, "ground_state": {"method": "r²SCAN", "program": "dft", "energy_above_hull_meV_per_atom": 0, "magnetic_order": "none"}, "notes_on_the_results": {"notes": ["By Löwdin's projections, B1's p orbital along the axis of Vzz holds 0.91 electrons, and the two across it 0.87 each on average; B2's p orbital along the axis of Vzz holds 0.92 electrons, and the two across it 0.87 each on average. These counts move charge from anions to cations, so they compare only between sites with like neighbours, and to about 0.03 electron. In our tests an imbalance of under 0.2 electron followed the gradient poorly.", "At Sc, V1 and V2, a coarser mesh of k-points may change the gradient by up to a quarter, or by 0.04 × 10²¹ V/m² where it is small."]}, "run_times": {"this_property": ["r²SCAN single point with electric field gradients, 2 runs (12 atoms): 10 s (1,024 k-points) and 17 s (2,205 k-points) on 4 vCPUs (AMD EPYC).", "r²SCAN single point (12 atoms, 1,024 k-points): 14 s on 4 vCPUs (AMD EPYC).", "Together these used 2.7 vCPU-minutes."]}}